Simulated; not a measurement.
{"formula": "Fe2Co5Si", "space_group": "Pbam", "property": "magnetic moments under pressure", "method": {"name": "r²SCAN, from cells of slightly less and more volume with the shape and atoms relaxed, at 0 K", "program": "dft", "known_error": "In our tests of r²SCAN on three strongly magnetic metals, the net moment's fall with pressure was within 12% of the measured one in two of them, but three times too small in YFe₂, and in 29 crystals whose d ln m/d ln V was 1 or more, another meta-GGA found no magnetic order in half, and typically differed by a factor of two in the rest."}, "notes": ["The remaining notes are on the crystal's structure and ground state.", "r²SCAN puts the magnetic metals Cr, Fe and Co too low in energy beside many of their compounds, so one that has been made can seem unstable, most of all where that element is among its competing phases.", "r²SCAN can give a metal moments that are too large, or that the real one lacks, and can choose the wrong order."], "structure": {"cell": {"a": 4.817, "b": 9.442, "c": 3.862}, "sites": [["Fe", "4g", 0.1679, 0.1293, 0], ["Co", "2b", 0, 0, 0.5], ["Co", "4g", 0.173, 0.3859, 0], ["Co", "4h", 0.1292, 0.7459, 0.5], ["Si", "2d", 0, 0.5, 0.5]], "relaxed_in": "r²SCAN", "starting_structure": "a calculated one from the Alexandria database"}, "values": {"log_moment_slope_with_log_volume": 0.75, "hydrostatic_bulk_modulus_GPa": 201}, "ground_state": {"method": "r²SCAN", "program": "dft", "energy_above_hull_meV_per_atom": 91, "magnetic_order": "ferromagnetic"}, "notes_on_the_results": {"notes": ["With 2% less and more volume (steps of 0.02 in ln V), and the shape and atoms relaxed, in the same magnetic order, the pressure changes by +4.22 and −3.80 GPa, which is a bulk modulus of 201 GPa. Each 1% of volume changes a by 0.31%, b by 0.33% and c by 0.37%.", "The integral of the spin density's size, which is 1.90 μB per atom, changes by −1.46% when squeezed and by +1.53% when stretched, so d ln m/d ln V is 0.75. The net moment changes by −0.185 and +0.201 μB per formula unit."]}, "run_times": {"this_property": ["r²SCAN relaxation in a fixed cell, 6 runs (16 atoms, 504 k-points, spin-polarised): from 30 s (1 step) to 68 s (4 steps) on 16 vCPUs (AMD EPYC), summing to 4.9 min."]}}